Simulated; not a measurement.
{"formula": "Mg4NF5", "space_group": "C2/m", "property": "electronic permittivity and Born charges", "method": {"name": "HSE06 perturbation theory, with the ions held, on the structure from r²SCAN", "program": "dft", "known_error": "In our tests of HSE06 on 19 crystals without moments, the electronic permittivity was typically 2% from the measured one, and at worst 35% too low."}, "notes": ["The indices and the reflectance, at normal incidence, hold well below the gap and above the vibrations, and the polarisability is by Clausius and Mossotti's relation. A single permittivity is a mean over directions, and the single index and the reflectance follow from the mean electronic permittivity. The principal indices are listed lowest first, and the birefringence is their spread.", "Tensors have x along a and y in the plane of a and b, and a Born tensor is that of the atom at its site's listed position, with a row for each direction of the field. An element's sites are numbered in the structure's order.", "The structure's stability wasn't tested in HSE06.", "The remaining notes are on the crystal's structure and ground state.", "The gap of a halide in r²SCAN is typically 25 to 35% too narrow, by our tests."], "structure": {"cell": {"a": 12.768, "b": 3.092, "c": 5.915, "beta": 106.16}, "sites": [["Mg", "4i", 0.1694, 0, 0.1277], ["Mg", "4i", 0.4976, 0, 0.2349], ["N", "2a", 0, 0, 0], ["F", "2c", 0, 0, 0.5], ["F", "4i", 0.3259, 0, 0.1243], ["F", "4i", 0.3325, 0, 0.668]], "relaxed_in": "r²SCAN", "starting_structure": "a calculated one from the Alexandria database"}, "values": {"electronic_permittivity": 2.31, "refractive_index": 1.52, "principal_refractive_indices": [1.496, 1.521, 1.545], "birefringence": 0.049, "reflectance_below_the_gap": 0.043, "electronic_polarisability_Å3_per_formula_unit": 8.15, "electronic_permittivity_tensor": [[2.29, 0, -0.04], [0, 2.39, 0], [-0.04, 0, 2.26]], "born_charges_e": [{"site": "Mg1", "mean": 1.94, "tensor": [[2.18, 0, 0.04], [0, 2.02, 0], [0.05, 0, 1.62]]}, {"site": "Mg2", "mean": 1.88, "tensor": [[1.67, 0, -0.09], [0, 2.0, 0], [-0.11, 0, 1.95]]}, {"site": "N", "mean": -1.96, "tensor": [[-1.73, 0, 0], [0, -2.43, 0], [0.01, 0, -1.7]]}, {"site": "F1", "mean": -1.2, "tensor": [[-0.7, 0, 0.31], [0, -1.21, 0], [0.3, 0, -1.68]]}, {"site": "F2", "mean": -1.15, "tensor": [[-1.55, 0, 0.03], [0, -1.07, 0], [0.06, 0, -0.83]]}, {"site": "F3", "mean": -1.09, "tensor": [[-1.09, 0, -0.13], [0, -1.13, 0], [-0.15, 0, -1.04]]}]}, "ground_state": {"method": "r²SCAN", "program": "dft", "energy_above_hull_meV_per_atom": 93, "magnetic_order": "none"}, "run_times": {"this_property": ["HSE06 single point (10 atoms, 36 k-points): 7 s on 16 vCPUs (Intel Xeon).", "HSE06 DFPT permittivity and Born charges with their ground state (10 atoms, 36 k-points, further k-points of its own for the field's response): 66 s on 16 vCPUs (Intel Xeon).", "Together these used 19 vCPU-minutes."]}}